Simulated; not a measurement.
{"formula": "Ba2Ni3CuSi2", "space_group": "P3m1", "property": "optical response and colour of a metal", "method": {"name": "r²SCAN", "program": "dft", "known_error": "In our tests on 21 metals, its reflectance near 633 nm missed the measured one by 4 percentage points in the median, but by 19 to 28 in copper, TiN and AuAl₂, and in an earlier test by 38 in VN."}, "notes": ["The spectrum is that of independent particles, without local fields or spin–orbit coupling. The free electrons' damping isn't calculated, but taken as 0.1 eV. The transitions between bands are smeared by 0.1 eV, and their lifetimes, which would smooth peaks and dips, are left out.", "A reflectance is a flat surface's at normal incidence, and the colour is that of its mirror reflection in daylight. They and ε are means over polarisations. The film is free-standing and has that mean ε, and the sunlight is AM1.5G. The sphere is far smaller than the wavelength, and a value for a range is a mean over photon energy.", "The lowest plasmon is taken as the first energy at which ε₁ rises through zero with an ε₂ under 2, or under 5 if that zero is sharp. The strongest peak of energy loss can lie far higher. Over 8 eV ε₁ often grazes zero, so the plasmon can be many eV wide, and another zero could have counted. Its energy hasn't been tested against measurement."], "structure": {"cell": {"a": 4.066, "c": 11.214}, "sites": [["Ba", "1a", 0, 0, 0], ["Ba", "1b", "1/3", "2/3", 0.4925], ["Ni", "1a", 0, 0, 0.274], ["Ni", "1a", 0, 0, 0.7189], ["Ni", "1b", "1/3", "2/3", 0.2139], ["Cu", "1b", "1/3", "2/3", 0.7763], ["Si", "1c", "2/3", "1/3", 0.2446], ["Si", "1c", "2/3", "1/3", 0.7368]], "relaxed_in": "r²SCAN", "starting_structure": "a calculated one from the Open Quantum Materials Database"}, "values": {"unscreened_plasma_energy_of_free_electrons_eV": 4.77, "least_unscreened_plasma_energy_over_polarisations_eV": 1.27, "polarisation_of_plasmon_and_onset": "across c", "lowest_plasmon_eV": 11.22, "interband_onset_eV": null, "reflectance_percent": {"450 nm": 41, "550 nm": 51, "633 nm": 52, "650 nm": 52}, "permittivity_at_633_nm": {"ε1": -2.1, "ε2": 12}, "interband_ε2": {"0.5 eV": 19, "0.75 eV": 13, "1 eV": 15, "1.25 eV": 15, "1.5 eV": 14, "2 eV": 11, "3 eV": 6.7, "5 eV": 5.0}, "plasmonic_quality_−ε1/ε2_at_633_nm": 0.18, "colour_CIELAB": {"L*": 76, "a*": 0, "b*": 9, "C*": 9}, "sunlight_absorbed_by_an_opaque_piece_percent": 44, "daylight_through_a_10_nm_film_percent": 40, "width_of_hyperbolic_range_eV": 0.45, "absorption_of_a_small_sphere_in_water_um2_per_um3": {"400 to 700 nm": 28, "700 to 1350 nm": 6.5}, "mean_interband_ε2_from_800_to_2500_nm": 15}, "ground_state": {"method": "r²SCAN", "program": "dft", "energy_above_hull_meV_per_atom": 34, "magnetic_order": "none"}, "notes_on_the_results": {"notes": ["The free electrons' plasma energy is 4.77 eV (5.8 across c and 1.3 along c). The plasmon is given for light polarised across c, where the crystal conducts best. That polarisation's ε₁ first rises through zero at 3.46 eV, but with an ε₂ of 5.2 that is too damped to count as a plasmon. The lowest zero that is sharp, or has little loss, is the plasmon at 11.22 eV.", "Up to 8 eV, the mean ε₂ of the transitions between bands has a local peak of 5.6 at 6.0 eV. For light polarised across c, the ε₂ of the transitions between bands is already over 1 at 0.3 eV, the lowest energy that is looked at, so no onset is given. A clear window, in which it stays under 1 just above the plasmon, is looked for only where the plasmon lies under 5 eV.", "At 633 nm, by axis, ε is −5.2 + 11i across c and 4.2 + 14i along c. Depending on the polarisation, it reflects 56% across c and 43% along c, a contrast of 13 points.", "The absorption of a small sphere of it in water has no strong, clear peak between 0.5 and 5 eV, but rises to 65 μm² per μm³ by 5 eV. The sphere's plasmon needs ε₁ near −3.5 and a small ε₂.", "From 0.71 eV to 1.16 eV the crystal is hyperbolic: ε₁ is negative for one polarisation and positive for another, and in both larger in size than ε₂. The loss matters least at 0.87 eV, where ε is −32 + 21i across c and 14 + 9.3i along c. Its lower end is set by the positive ε₁, and just beyond it ε is 10 + 10i along c. Its upper end is set by the negative ε₁, and just beyond it ε is −17 + 17i across c."]}, "run_times": {"this_property": ["r²SCAN single point with independent-particle optics (8 atoms, 432 k-points, 124 bands, k·p interpolation between the k-points): 2.0 min on 4 vCPUs (AMD EPYC)."]}}